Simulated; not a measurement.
{"formula": "Am2O2(SO4)", "space_group": "C2/c", "property": "plasma frequency and Fermi velocity", "method": {"name": "r²SCAN", "program": "The DFT code and BoltzTraP2 26.3.1", "known_error": "In our tests on 28 metals, its plasma frequencies missed the measured ones by 13% in the median and were mostly too high, most of all in the magnets Fe and FeSn, at 1.7 and 2.6 times the measured."}, "notes": ["BoltzTraP2 interpolated the bands from 1897 irreducible k-points. The sums over the Fermi surface are at 300 K, without spin–orbit coupling. The plasma frequency is Drude's, unscreened. All electrons are taken to have one mean free path λ, which isn't calculated. Correlations that make electrons heavier are left out.", "In reality an actinide's 5f bands are much changed by spin–orbit coupling and by correlation, which are left out, so these figures are only a rough guide wherever those bands reach the Fermi level.", "These are the figures of the magnetic order that is given, and can change much with that order.", "The remaining notes are on the crystal's structure and ground state.", "Rough estimates, from structures that learned potentials relaxed, put some other structures of this formula higher, and DFT didn't calculate them.", "Nearly all the compounds of Am from which the hull is built are copies of like elements' compounds, so a missing competing phase is likelier than usual.", "A partly filled 5f shell has several states in r²SCAN, and a calculation can end in one that is up to 0.1 eV per atom above the lowest, with another gap and another ranking of the magnetic orders. In our tests against measurement, r²SCAN bound trivalent americium too weakly, by about 0.8 eV for each Am atom, and tetravalent by 0.4. So it can make americium divalent where it really isn't.", "The ground state's moments on americium are the spins alone, without the orbital moments that spin–orbit coupling brings. In trivalent americium, the usual kind, the orbital moment cancels the spin, so americium may really have no moment.", "r²SCAN can give a metal moments that are too large, or that the real one lacks, and can choose the wrong order."], "caution": "Some of these results are doubtful; see the notes after them.", "structure": {"cell": {"a": 14.134, "b": 4.199, "c": 8.172, "beta": 107.08}, "sites": [["Am", "8f", 0.1678, 0.0082, 0.0838], ["S", "4e", 0, 0.4473, 0.25], ["O", "8f", 0.001, 0.2391, 0.3976], ["O", "8f", 0.0903, 0.3557, 0.7941], ["O", "8f", 0.2467, 0.4845, 0.6234]], "relaxed_in": "r²SCAN", "starting_structure": "a guess, made by putting other elements into another crystal's structure, with its cell estimated from like compounds, by learned potentials and a fit to DFT's volumes"}, "values": {"plasma_frequency_eV": 0.34, "rms_fermi_velocity_1e5_m_per_s": 0.76, "resistivity_times_mean_free_path_1e-16_ohm_m2": 351, "lowest_plasma_frequency_eV": 0.11, "highest_plasma_frequency_eV": 0.46, "resistivity_times_mean_free_path_along_best_axis_1e-16_ohm_m2": 194, "resistivity_times_mean_free_path_along_worst_axis_1e-16_ohm_m2": null, "spin_polarisation_of_current_percent": 100}, "ground_state": {"method": "r²SCAN", "program": "dft", "energy_above_hull_meV_per_atom": 0, "magnetic_order": "ferromagnetic", "kind_of_order_is_decided_in_this_method": false}, "notes_on_the_results": {"notes": ["The plasma frequency is 0.46 eV at 3° from c, 0.34 along b and 0.11 at 3° from the normal to the bc plane, with a root mean square of 0.34.", "The resistivity times λ is 194 × 10⁻¹⁶ Ω m² at 2° from c, 338 along b and 2300 at 2° from the normal to the bc plane, with a harmonic mean of 351. A product of over 999 isn't given as a value, since it is only rough, and the k-mesh's noise can make it far too low.", "The mean plasma frequency is 0.34 eV for the majority spin and 0.00 eV for the minority spin, which add in squares. In these sums the two spins have 0.10 and 0.00 states per eV and atom. With one relaxation time, the current's spin polarisation is 100%, in favour of the majority spin.", "A plasma frequency under 0.2 eV may be mostly the k-mesh's noise.", "In this method it has few carriers, whose number rests on a slight overlap of the bands, so these figures are only rough.", "The remaining notes are on the crystal's structure and ground state.", "The magnetic order is undecided, since the lowest states are too close to rank with confidence.", "r²SCAN puts the filled 5f levels of americium too high and the empty ones too low, which can close a gap, and then makes its magnetic order unreliable. Such salts are usually insulators, so the real crystal may well have a gap.", "Spin–orbit coupling takes the ground state's density of states at the Fermi level from 0.12 to 0.21 per eV per atom."]}, "run_times": {"this_property": ["r²SCAN single point with band energies, 12 runs (18 atoms, 432 k-points, spin-polarised): from 2.6 min to 7.9 min (both of those: bands at 379 k-points) on 16 vCPUs, summing to 55 min.", "BoltzTraP2, band interpolation and Boltzmann transport, 4 runs (18 atoms, 10 bands): from 3 s (109 irreducible k-points) to 16 s (1,897 irreducible k-points) on 4 vCPUs (Intel Xeon), summing to 28 s.", "Together these used 15 vCPU-hours."]}}